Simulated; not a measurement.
{"material": "P-3m1 Sb₂Te(0001) on Fm-3m Pd(111)", "family": "joints between two conductors", "design": {"substrate": "Pd", "film": "Sb2Te", "fit": 1}, "method": "One abrupt interface between two stoichiometric slabs in vacuum, at 0 K, with the film strained to the substrate. Indices are on the axes of each space group's standard setting. Each crystal was relaxed beforehand in r²SCAN+rVV10 in VASP. The learned potential PET-MAD ranked its faces and endings, and with D3 chose the arrangement, and but for magnetic metals and some other magnets set the film's thinning and inner displacements and each slab's far face, which DFT holds as they are. r²SCAN+rVV10 in our DFT code (PAW, 480 eV, dipole correction) relaxed up to 6 Å on each side of the interface, and the same atoms of each slab alone, for up to three pairs of endings. The values are those of the pair with the highest work of separation less the cost of its two cuts, which is the potential's less what the bare slabs gain in DFT.", "check_against_measurements": {"summary": "The works were compared with published values for 30 pairs. The 6 pairs of solid elements, whose values rest on estimated surface energies, were 0.27 J/m² off (root mean square), but the 24 of a metal on a carbide, nitride or boride, mostly measured as liquid drops and then raised by 28% (the median by which the solid metals' calculated surface energies exceed their liquids' measured surface tensions), were 1.3 J/m² too high on average, and their differences hardly beat predicting none (1.15 against 1.26 J/m²). The work functions of 41 faces, nearly all of elements, were 0.31 eV off, and 0.11 eV too low on average. Works between other compounds, and the distance, are unchecked. About a fifth of the library was added after this comparison: most of its magnets, ordered alloys and semimetals, every crystal of over 24 atoms, and those with Pr, Nd or a noble gas.", "properties": {"work of separation": {"bar": "missed, with an error in a change of 1.18 J/m², against a bar of 0.45 and 1.44 for predicting no change", "least_change_taken_as_resolved": "1.45 J/m²"}, "contact potential": {"bar": "missed, with an error in a change of 0.41 eV, against a bar of 0.30 and 0.82 for predicting no change", "least_change_taken_as_resolved": "0.45 eV"}}}, "warnings": ["Nothing tests how far the two crystals would react in time, or whether this interface could be grown. Other faces, endings or oxygen contents can give very different values."], "caution": "Some of these results are doubtful; see the notes after them.", "substrate": {"formula": "Pd", "space_group": "Fm-3m", "lattice_lengths_A": [3.897, 3.897, 3.897], "face": "(111)", "cells_in_the_ending": 1, "outer_planes_before_relaxing": "Pd, Pd at 2.3 Å", "bare_work_function_eV": 5.32}, "film": {"formula": "Sb2Te", "space_group": "P-3m1", "lattice_lengths_A": [4.316, 4.316, 17.768], "face": "(0001)", "cells_in_the_ending": 1, "outer_planes_before_relaxing": "Sb, Sb at 1.5 Å", "on_the_relaxed_bare_face": "each element's outermost atom lies at a depth of 0.0 Å for Sb and 8.2 Å for Te", "note": "The lattice lengths are the unstrained crystal's, and the bare levels the strained film's.", "bare_work_function_eV": 4.07}, "fit": "3 cells of Sb₂Te(0001) on 7 of Pd(111), with [1-100] along [2-31], in 46.0 Å² and 69 atoms; the film is strained by −2.5% and −2.5% in the plane and +4.0% along its normal", "values": {"work_of_separation_J_per_m2": 2.21, "shortest_distance_across_A": 2.48, "contact_potential_eV": -1.25}, "standard_errors": {"contact_potential_eV": 0.07}, "definitions": {"work_of_separation_J_per_m2": "The energy to part the interface into two relaxed slabs, with the film still strained.", "shortest_distance_across_A": "The shortest distance between an atom of the substrate and one of the film.", "contact_potential_eV": "The film's work function less the substrate's, on the bare faces that join.", "standard_errors": "Rough allowances for tied endings, a field in a slab, charge in r²SCAN's bands or a semimetal's gap on the k-mesh. They aren't statistical, and leave out the method's own error."}, "search": ["the learned potential PET-MAD, with D3's dispersion, relaxed 32 placings of 2 pairs of endings, and has a work of separation of 2.30 J/m² for this one", "Sb₂Te ends, before relaxing and in one cell of its face, in Sb, Sb at 1.5 Å"], "other_endings": ["in the same DFT with Sb₂Te ending in Te, Sb at 1.7 Å, which ranks 0.38 J/m² behind: contact potential −1.25 eV and work of separation 1.83 J/m², with a bare work function of 4.07 eV for Sb₂Te and Te–Pd nearest across (its joined cell's furthest atom, of Te, moved 0.19 Å)"], "bonding": "shortest distance across 2.48 Å (Sb–Pd, the film's atom first); contacts within 1.17 times their covalent radii and 0.7 Å of both atoms' shortest: Sb–Pd 15.2 per nm² at 2.48–2.63 Å", "structure": {"cell_A": [[-1.378, 7.16, 0.0], [-5.512, -4.773, 0.0], [0.0, 0.0, 43.2]], "symbols": "Pd Pd Pd Pd Pd Pd Pd Pd Pd Pd Pd Pd Pd Pd Pd Pd Pd Pd Pd Pd Pd Pd Pd Pd Pd Pd Pd Pd Pd Pd Pd Pd Pd Pd Pd Pd Pd Pd Pd Pd Pd Pd Te Sb Te Sb Te Sb Sb Sb Sb Te Sb Te Sb Te Sb Sb Sb Sb Te Sb Te Sb Te Sb Sb Sb Sb", "substrate_atoms": 42, "positions_from_the_learned_potential_A": [[-2.75, -1.59, 7.12], [-4.13, -0.8, 9.37], [-5.51, 0.0, 11.6], [-2.75, -1.59, 13.82], [-4.14, -0.77, 16.05], [-4.14, -2.38, 18.2], [-4.13, 0.8, 7.12], [-5.51, 1.59, 9.37], [0.0, 0.0, 11.6], [-4.14, 0.81, 13.83], [-5.52, 1.61, 16.08], [-5.49, -0.0, 18.35], [-1.38, 0.8, 7.12], [-2.75, 1.59, 9.37], [-4.13, 2.39, 11.6], [-1.39, 0.79, 13.83], [-2.76, 1.6, 16.09], [-2.76, -0.02, 18.36], [-2.75, 3.18, 7.12], [-4.13, 3.97, 9.37], [-4.13, -2.39, 11.6], [-2.75, 3.18, 13.83], [-4.12, 3.97, 16.05], [-4.16, 2.4, 18.38], [-5.51, 3.18, 7.12], [-5.51, -3.19, 9.37], [-1.38, 2.39, 11.6], [-5.51, 3.18, 13.82], [-5.53, -3.19, 16.05], [-0.01, 0.03, 18.37], [-5.51, -1.59, 7.12], [-1.38, 3.97, 9.37], [-2.76, 4.77, 11.6], [-5.51, -1.59, 13.82], [-1.37, 3.98, 16.08], [-1.37, 2.41, 18.37], [-1.38, 5.57, 7.12], [-1.38, -0.8, 9.37], [-2.76, 0.0, 11.6], [-1.38, 5.57, 13.83], [-1.39, -0.8, 16.08], [-2.78, 4.76, 18.35], [-2.31, -0.81, 36.08], [-0.47, 0.77, 34.36], [-2.76, 1.57, 32.34], [-2.3, -0.82, 30.37], [-0.47, 0.78, 28.62], [-2.76, 1.57, 25.92], [-2.32, -0.82, 24.32], [-0.49, 0.75, 22.14], [-2.76, 1.57, 20.43], [-5.06, 2.37, 36.08], [-3.23, 3.95, 34.36], [-4.14, -2.41, 32.34], [-5.06, 2.37, 30.37], [-3.22, 3.96, 28.62], [-4.14, -2.4, 25.92], [-5.07, 2.38, 24.33], [-3.18, 3.95, 22.14], [-4.14, -2.41, 20.68], [-0.93, 3.16, 36.08], [-4.6, -0.02, 34.36], [-1.39, 5.55, 32.34], [-0.92, 3.16, 30.37], [-4.6, -0.02, 28.62], [-1.39, 5.55, 25.92], [-0.91, 3.16, 24.33], [-4.61, 0.02, 22.14], [-1.38, 5.55, 20.42]], "relaxed_positions_A": [[-2.75, -1.59, 7.12], [-4.13, -0.8, 9.37], [-5.51, 0.0, 11.6], [-2.76, -1.59, 13.84], [-4.14, -0.78, 16.07], [-4.13, -2.38, 18.27], [-4.13, 0.8, 7.12], [-5.51, 1.59, 9.37], [0.0, 0.0, 11.6], [-4.13, 0.8, 13.83], [-5.51, 1.6, 16.09], [-5.49, -0.01, 18.38], [-1.38, 0.8, 7.12], [-2.75, 1.59, 9.37], [-4.13, 2.39, 11.6], [-1.38, 0.79, 13.83], [-2.76, 1.59, 16.09], [-2.75, -0.01, 18.37], [-2.75, 3.18, 7.12], [-4.13, 3.97, 9.37], [-4.13, -2.39, 11.6], [-2.75, 3.18, 13.83], [-4.12, 3.98, 16.08], [-4.15, 2.4, 18.38], [-5.51, 3.18, 7.12], [-5.51, -3.19, 9.37], [-1.38, 2.39, 11.6], [-5.51, 3.18, 13.84], [-5.52, -3.19, 16.08], [0.0, 0.03, 18.38], [-5.51, -1.59, 7.12], [-1.38, 3.97, 9.37], [-2.76, 4.77, 11.6], [-5.51, -1.59, 13.83], [-1.37, 3.98, 16.09], [-1.36, 2.4, 18.38], [-1.38, 5.57, 7.12], [-1.38, -0.8, 9.37], [-2.76, 0.0, 11.6], [-1.38, 5.57, 13.83], [-1.38, -0.8, 16.08], [-2.78, 4.77, 18.38], [-2.31, -0.81, 36.22], [-0.47, 0.78, 34.5], [-2.77, 1.58, 32.48], [-2.3, -0.81, 30.51], [-0.47, 0.78, 28.76], [-2.77, 1.58, 26.06], [-2.32, -0.81, 24.46], [-0.51, 0.74, 22.17], [-2.76, 1.58, 20.45], [-5.06, 2.37, 36.22], [-3.23, 3.96, 34.5], [-4.14, -2.4, 32.48], [-5.06, 2.37, 30.51], [-3.22, 3.96, 28.76], [-4.14, -2.4, 26.06], [-5.06, 2.38, 24.47], [-3.16, 3.95, 22.17], [-4.13, -2.4, 20.75], [-0.93, 3.17, 36.22], [-4.61, -0.02, 34.5], [-1.39, 5.55, 32.48], [-0.93, 3.17, 30.51], [-4.6, -0.01, 28.76], [-1.39, 5.56, 26.06], [-0.92, 3.17, 24.47], [-4.61, 0.05, 22.17], [-1.38, 5.56, 20.45]], "largest_force_eV_per_A": 0.022}, "notes_on_the_results": {"warnings": ["Sb₂Te has few states at its Fermi level, which its faces, strain or doping can therefore move, and it's calculated without spin–orbit coupling. On this k-mesh its slab shows a gap of 0.13 eV, within which that level is unsure, and the standard errors allow half of it."]}, "run_times": ["structure search with the learned potential PET-MAD and D3 (69 atoms): 132 s on 16 vCPUs (AMD EPYC).", "r²SCAN+rVV10 relaxation of a slab in our DFT code, 5 runs (27 to 69 atoms): 34 to 302 s each on 16 vCPUs (AMD EPYC, Intel Xeon).", "r²SCAN+rVV10 single point of a slab in our DFT code, 2 runs (69 atoms): 285 to 340 s each on 60 vCPUs (AMD EPYC).", "r²SCAN+rVV10 single point of a slab in our DFT code, 3 runs (27 to 42 atoms): 84 to 200 s each on 16 vCPUs (AMD EPYC)."]}